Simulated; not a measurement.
{"formula": "InAlN2", "space_group": "Pna2_1", "property": "point defect", "of": {"defect": "Mg on In's site"}, "method": {"name": "HSE06 supercell at one k-point, with the atoms held where r²SCAN left them after a search in PBEsol, and corrected for its size", "program": "VASP 6.6.1, with our DFT code for the band gap and the permittivities, and pydefect 0.10.1 for the correction", "known_error": "Only two deep acceptors' levels were checked, which were 0.06 and 0.13 eV deeper than measured; it binds localised holes less deeply than our study in r²SCAN, by up to 2 eV in the widest gaps."}, "notes": ["Charges from +1 to −1 were calculated, in a supercell of 64 atoms whose images lie 10.3 Å apart. There, at one mean-value k-point, away from Γ, VASP relaxed eight defect structures with PBEsol, and then, with r²SCAN, the best at each charge that the defect held. A relaxation stops, often at its first step in the second functional, once it is predicted to gain under 4 meV more in the first or 8 meV in the second, and that gain is counted. One that runs out of steps may have up to 50 meV left. The size correction (after Kumagai and Oba) uses a static permittivity of 9.7 to 11.2 by axis.", "Only the nearest neighbours are listed, so longer bonds may be left out.", "The remaining notes are on the crystal's structure and ground state.", "The gap in r²SCAN is typically 20 to 30% too narrow, by our tests."], "caution": "Some of these results are doubtful; see the notes after them.", "values": {"host_band_gap_eV": 2.78, "stable_charges": [0, -1], "further_charges_may_be_stable": true, "transition_levels": [{"charges": "0/-1", "above_valence_band_eV": 0.5, "below_conduction_band_eV": 2.27}]}, "structure": {"cell": {"a": 5.714, "b": 6.646, "c": 5.359}, "sites": [["In", "4a", 0.0908, 0.1235, 0], ["Al", "4a", 0.0761, 0.6256, 0.0028], ["N", "4a", 0.0596, 0.6032, 0.3545], ["N", "4a", 0.1042, 0.147, 0.4061]], "relaxed_in": "r²SCAN", "starting_structure": "a calculated one from the Materials Project"}, "ground_state": {"method": "r²SCAN", "program": "our DFT code", "energy_above_hull_meV_per_atom": 14, "magnetic_order": "none"}, "notes_on_the_results": {"notes": ["VASP then ran HSE06 on two of the defect's structures and on the perfect cell, with the atoms held. Those are the states that were stable in r²SCAN or might become so, and the hybrid hasn't tested any other charge. The valence-band top is the perfect cell's highest level, moved by r²SCAN's step from its k-point to the true top, and the gap of 2.8 eV is HSE06's by our DFT code.", "As the Fermi level rises through the gap, the defect's charge goes from 0 to −1. (0/−1) lies 0.50 eV above the valence-band top and 2.27 eV below the conduction-band bottom. No positive state was found to be stable in the gap (but no starting structure put a second hole into the first one's distortion).", "Counting from the valence-band top, the study from r²SCAN's energies, in the same gap, has (0/−1) at 0.64 eV. That study's energy at a charge of 0 isn't plain r²SCAN's, whose self-interaction tends to spread a carrier. The trapped hole's energy is taken from its orbital, as calculated in the same structure without that carrier.", "At a charge of −1, it has 4 N at 2.09 to 2.13 Å, where In had 4 N at 2.15 to 2.18 Å. At a charge of 0, with one unpaired electron and 60% of the atoms' spin on one N, it has 4 N at 2.05 to 2.33 Å, where In had 4 N at 2.15 to 2.18 Å.", "With self-interaction taken out, the study in r²SCAN traps a hole 0.64 eV from the valence-band top, at a charge of 0. Methods can differ by half an eV or more on such a carrier, even on one structure.", "HSE06 often makes so wide a gap too narrow, by a few tenths of an eV or, in the widest, by over 2 eV, so levels may lie further from one edge or both than is given, and one just inside the true gap may be missed."]}, "run_times": {"this_property": ["Our DFT code, r²SCAN single point (16 atoms, 48 k-points): 12 s on 4 vCPUs (Intel Xeon 6975P-C).", "Our DFT code, HSE06 single point with band energies (16 atoms, 54 k-points, bands at 2 k-points): 54 s on 16 vCPUs (AMD EPYC).", "Our DFT code, r²SCAN single point with band energies (16 atoms, 108 k-points, bands at 4 k-points): 10 s on 4 vCPUs (AMD EPYC 9R45).", "Our DFT code, r²SCAN DFPT Γ-point phonons, permittivity and Born charges with their ground state (16 atoms, 72 k-points, further k-points of its own for the field's response): 5 s on one H100 GPU.", "pydefect, finite-size charge corrections, 11 runs: 2 to 3 s each on 4 vCPUs, summing to 23 s.", "Its runs, timed or not, include those on the perfect crystal, and the semilocal search for the defect's structures."]}}